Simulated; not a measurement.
{"formula": "LiAsSe2", "space_group": "Cc", "property": "point defect", "of": {"defect": "As on Se's site", "site": ["Se", "4a", 0.2574, 0.2869, 0.2768]}, "method": {"name": "r²SCAN supercell at one k-point, searched from several starting structures in PBEsol, corrected for its size, and set against HSE06's band edges", "program": "VASP 6.6.1, with our DFT code for the band edges and the permittivity, and pydefect 0.10.1 for the correction"}, "caution": "Some of these results are doubtful; see the notes after them.", "values": {"host_band_gap_eV": 1.28, "stable_charges": [3, 1, -1], "transition_levels": [{"charges": "+3/+1", "above_valence_band_eV": 0.02, "below_conduction_band_eV": 1.27}, {"charges": "+1/-1", "above_valence_band_eV": 0.19, "below_conduction_band_eV": 1.09}], "formation_energy_with_fermi_level_at_valence_band_top_eV": {"+3": 0.99, "+2": 1.13, "+1": 1.03, "-1": 1.41}, "formation_energy_with_fermi_level_in_mid_gap_eV": 0.76, "growth_for_these_energies": {"favours_the_defect": "most", "chemical_potentials_from_elements_at_0_K_eV": {"As": 0.0, "Se": -0.27}, "in_equilibrium_with": ["elemental As", "solid Li₂Se from the Materials Project"]}, "opposite_growth": {"chemical_potentials_from_elements_at_0_K_eV": {"As": -0.41, "Se": 0.0}, "in_equilibrium_with": ["elemental Se", "solid Li₂Se from the Materials Project"], "adds_to_formation_energy_eV": 0.68}}, "structure": {"cell": {"a": 12.48, "b": 5.612, "c": 5.637, "beta": 112.72}, "sites": [["Li", "4a", 0, 0.2323, 0], ["As", "4a", 0.2155, 0.283, 0.6711], ["Se", "4a", 0.0136, 0.2634, 0.5193], ["Se", "4a", 0.2574, 0.2869, 0.2768]], "relaxed_in": "r²SCAN", "starting_structure": "a measured one from the Crystallography Open Database"}, "ground_state": {"method": "r²SCAN", "program": "our DFT code", "energy_above_hull_meV_per_atom": 0, "magnetic_order": "none"}, "notes_on_the_results": {"notes": ["Charges from +3 to −1 were calculated, in a supercell of 48 atoms whose images lie 10.7 Å apart. There, at one mean-value k-point, away from Γ, VASP relaxed 20 defect structures with PBEsol, and then, with r²SCAN, the best at each charge that the defect held. A relaxation stops, often at its first step in the second functional, once it is predicted to gain under 4 meV more in the first or 8 meV in the second, and that gain is counted. One that runs out of steps may have up to 50 meV left. The size correction (after Kumagai and Oba) uses a static permittivity of 10.9 to 18.7 by axis. Of two sites it is on the one that is lowest at a charge of −1, by 1.00 eV in PBEsol. Its other charges were started only there, and on another site its levels may differ.", "Aligned by the mean electrostatic potential, HSE06's valence-band top lies 0.21 eV below r²SCAN's, and its conduction-band bottom 0.15 eV above r²SCAN's, whose gap is 0.92 eV with the supercell's settings. Unless it is said below, a deep level stays put while those edges move, so its depth changes by that edge's shift.", "The level (+3/+1) takes more than one electron at once (negative U), and there the charge +2 lies 0.12 eV higher. The level (+1/−1) takes more than one electron at once (negative U), and there the charge 0 lies 0.15 eV higher by a hydrogen-like estimate.", "At a charge of −1, it has 3 As at 2.50 to 2.61 Å and 1 Li at 2.77 Å, where Se had 2 As at 2.48 Å and 2 Li at 2.80 to 3.00 Å (of which 1 Li is now 3.31 Å away), and lies 0.3 Å off the site. At a charge of +1, it has 2 As at 2.47 to 2.52 Å, 1 Se at 2.48 Å and 1 Li at 2.76 Å, where Se had 2 As at 2.48 Å and 2 Li at 2.80 to 3.00 Å (of which 1 Li is now 3.65 Å away), and lies 0.7 Å off the site, and one Se atom has moved 0.8 Å towards the defect's site. At a charge of +3, it has 2 Se at 2.46 Å, 1 As at 2.54 Å and 1 Li at 2.94 Å, where Se had 2 As at 2.48 Å and 2 Li at 2.80 to 3.00 Å (of which 1 Li is now 4.51 Å away and 1 As is now 3.13 Å away), and lies 1.8 Å off the site, and one Se atom has moved 0.8 Å off its site.", "That near the valence-band top, and at so high a charge, (+3/+1) may not lie in the gap at all, given the error of the correction for the cell's size.", "The level (+3/+1) lies inside r²SCAN's own valence band, and would leave the gap if it moved with that edge to HSE06's. Only the nearest neighbours are listed, so longer bonds may be left out.", "The remaining notes are on the crystal's structure and ground state.", "Learned potentials relaxed some other structures of this formula and put them higher, and DFT didn't calculate them, so one may still be lower.", "At its size, the gap in r²SCAN is typically 20 to 40% too narrow, by our tests, and can be under half the real one."], "on_the_method": {"known_error": "This sort of defect wasn't checked systematically, but donors' levels deeper than 0.1 eV were 0.4 eV from measured ones on average, and anion vacancies' 0.6 eV; formation energies were 0.5 eV off for Schottky and Frenkel pairs, nearly all in halides, and a like calculation of neutral oxygen vacancies was 0.8 eV off."}}, "run_times": {"this_property": ["Our DFT code, r²SCAN single point (8 atoms, 48 k-points): 11 s on 4 vCPUs (AMD EPYC).", "Our DFT code, HSE06 single point with band energies (8 atoms, 100 k-points, bands at 3 k-points): 2.2 min on 16 vCPUs (AMD EPYC).", "Our DFT code, r²SCAN single point with band energies (8 atoms, 5×5×5 k-mesh, bands at 4 k-points): 14 s on 4 vCPUs (AMD EPYC).", "Our DFT code, r²SCAN DFPT Γ-point phonons, permittivity and Born charges with their ground state (8 atoms, 128 k-points, 432-point k-mesh for the density and further k-points of its own for the field's response): 2.6 min on 16 vCPUs (AMD EPYC).", "pydefect, finite-size charge corrections, 25 runs: 2 to 4 s each on 4 vCPUs (AMD EPYC), summing to 72 s.", "Its runs, timed or not, include those on the perfect crystal, and any on an element, but not those behind its hull of competing phases."]}}